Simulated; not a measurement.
{"formula": "Ca4Pd3Ag", "space_group": "P4/mmm", "property": "optical response and colour of a metal", "method": {"name": "r²SCAN", "program": "dft", "known_error": "In our tests on 21 metals, its reflectance near 633 nm missed the measured one by 4 percentage points in the median, but by 19 to 28 in copper, TiN and AuAl₂, and in an earlier test by 38 in VN."}, "notes": ["The spectrum is that of independent particles, without local fields or spin–orbit coupling. The free electrons' damping isn't calculated, but taken as 0.1 eV. The transitions between bands are smeared by 0.1 eV, and their lifetimes, which would smooth peaks and dips, are left out.", "A reflectance is a flat surface's at normal incidence, and the colour is that of its mirror reflection in daylight. They and ε are means over polarisations. The film is free-standing and has that mean ε, and the sunlight is AM1.5G. The sphere is far smaller than the wavelength, and a value for a range is a mean over photon energy.", "The lowest plasmon is taken as the first energy at which ε₁ rises through zero with an ε₂ under 2, or under 5 if that zero is sharp. The strongest peak of energy loss can lie far higher. Over 8 eV ε₁ often grazes zero, so the plasmon can be many eV wide, and another zero could have counted. Its energy hasn't been tested against measurement."], "structure": {"cell": {"a": 5.017, "c": 7.104}, "sites": [["Ca", "4i", 0, 0.5, 0.2414], ["Pd", "1a", 0, 0, 0], ["Pd", "1b", 0, 0, 0.5], ["Pd", "1c", 0.5, 0.5, 0], ["Ag", "1d", 0.5, 0.5, 0.5]], "relaxed_in": "r²SCAN", "starting_structure": "a calculated one from the Alexandria database"}, "values": {"unscreened_plasma_energy_of_free_electrons_eV": 4.76, "least_unscreened_plasma_energy_over_polarisations_eV": 4.66, "polarisation_of_plasmon_and_onset": "none, as they are those of the mean ε", "lowest_plasmon_eV": 9.59, "interband_onset_eV": null, "reflectance_percent": {"450 nm": 50, "550 nm": 70, "633 nm": 78, "650 nm": 78}, "permittivity_at_633_nm": {"ε1": -12, "ε2": 7.0}, "interband_ε2": {"0.5 eV": 22, "0.75 eV": 32, "1 eV": 57, "1.25 eV": 39, "1.5 eV": 18, "2 eV": 6.3, "3 eV": 4.7, "5 eV": 3.7}, "plasmonic_quality_−ε1/ε2_at_633_nm": 1.8, "colour_CIELAB": {"L*": 87, "a*": 2, "b*": 17, "C*": 18}, "sunlight_absorbed_by_an_opaque_piece_percent": 30, "daylight_through_a_10_nm_film_percent": 51, "width_of_hyperbolic_range_eV": 0.0, "absorption_of_a_small_sphere_in_water_um2_per_um3": {"400 to 700 nm": 40, "700 to 1350 nm": 3.2}, "mean_interband_ε2_from_800_to_2500_nm": 36}, "ground_state": {"method": "r²SCAN", "program": "dft", "energy_above_hull_meV_per_atom": 24, "magnetic_order": "none"}, "notes_on_the_results": {"notes": ["The free electrons' plasma energy is 4.76 eV (4.8 across c and 4.7 along c). The mean ε₁ first rises through zero at 0.75 eV, but with an ε₂ of 37 that is too damped to count as a plasmon. The lowest zero that is sharp, or has little loss, is the plasmon at 9.59 eV.", "Up to 8 eV, the mean ε₂ of the transitions between bands has local peaks of 57 at 1.0 eV and 5.3 at 6.0 eV. It is already over 1 at 0.3 eV, the lowest energy that is looked at, so no onset is given. A clear window, in which it stays under 1 just above the plasmon, is looked for only where the plasmon lies under 5 eV.", "Between 0.5 and 5 eV, a small sphere of it in water absorbs with its most prominent peak at 3.76 eV, where its cross-section for each volume is 79 μm² per μm³ and ε is −1.2 + 3.5i. The sphere's plasmon needs ε₁ near −3.5 and a small ε₂.", "From 0.89 eV to 0.96 eV, ε₁ is negative for one polarisation and positive for another, and that is the widest of several such stretches. But to count as hyperbolic it has to be larger in size than ε₂ in both, and no such range is 0.05 eV wide. Within that stretch it comes nearest at 0.93 eV, where ε is 5.0 + 57i across c and −5.5 + 59i along c."]}, "run_times": {"this_property": ["r²SCAN single point with independent-particle optics (8 atoms, 360 k-points, 180-point k-mesh for the optics, 146 bands, k·p interpolation between the k-points): 77 s on 4 vCPUs (AMD EPYC)."]}}